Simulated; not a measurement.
{"formula": "Tl2MnPaS4", "space_group": "P2/m", "property": "band gap", "method": {"name": "HSE06, without phonons or spin–orbit coupling", "program": "dft", "known_error": "In our tests HSE06 left no gap in two magnets that are measured to have one of about 1 eV or more."}, "notes": ["The calculation keeps the crystal's symmetry, so it could miss a gap that needs orbitals or charges to order, or atoms to pair.", "The remaining notes are on the crystal's structure and ground state.", "Few compounds of Pa have been made, so a missing competing phase is likelier than usual.", "A partly filled 5f shell has several states in r²SCAN, and a calculation can end in one that is up to 0.1 eV per atom above the lowest, with another gap and another ranking of the magnetic orders.", "r²SCAN puts the filled 5f levels of protactinium too high and the empty ones too low, which can close a gap.", "Without a U, r²SCAN can turn an insulating sulfide or selenide with moments into a metal, as r²SCAN did GaV₄S₈ in our tests, though most such metals had no gap in HSE06 either.", "r²SCAN can give a metal moments that are too large, or that the real one lacks, and can choose the wrong order."], "caution": "The crystal's structure or ground state is in some doubt; see the notes after the results.", "structure": {"cell": {"a": 6.543, "b": 3.904, "c": 7.82, "beta": 91.91}, "sites": [["Tl", "1a", 0, 0, 0], ["Tl", "1e", 0.5, 0.5, 0], ["Mn", "1c", 0, 0, 0.5], ["Pa", "1h", 0.5, 0.5, 0.5], ["S", "2m", 0.3345, 0, 0.6944], ["S", "2n", 0.1508, 0.5, 0.3157]], "relaxed_in": "r²SCAN", "starting_structure": "a calculated one from the Alexandria database"}, "values": {"band_gap_eV": 0.0}, "ground_state": {"method": "r²SCAN", "program": "dft", "energy_above_hull_meV_per_atom": 69, "band_gap_eV": 0.0, "band_gap_with_spin_orbit_eV": 0.0, "magnetic_order": "antiferromagnetic"}, "notes_on_the_results": {"notes": ["The valence and conduction bands overlap, by at least 0.64 eV.", "The remaining notes are on the crystal's structure and ground state.", "The ground state's moments on protactinium are the spins alone, without the orbital moments that spin–orbit coupling brings. The real moments on protactinium, and their order, may be quite different, or they may vanish.", "Spin–orbit coupling takes the ground state's density of states at the Fermi level from 0.21 to 0.30 per eV per atom."]}, "run_times": {"this_property": ["HSE06 single point with band energies, 2 runs (16 atoms, 42 k-points, bands at 11 k-points, spin-polarised): 10 to 15 min each on 32 vCPUs (Intel Xeon).", "PBEsol+U single point, with its SCF unconverged (16 atoms, 6 k-points, spin-polarised): 60 s on 4 vCPUs (Intel Xeon).", "PBEsol+U single point, 2 runs (16 atoms, 6 k-points, spin-polarised): 14 s to 1.9 min each on 4 vCPUs (Intel Xeon).", "PBEsol+U search for the lowest filling of the orbitals (16 atoms, 6 k-points, spin-polarised, light settings): 37 s on 4 vCPUs (Intel Xeon).", "Together these used 14 vCPU-hours."]}}